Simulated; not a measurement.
{"formula": "ScTi2P", "space_group": "Cmcm", "property": "Bader charges", "method": {"name": "r²SCAN, with Bader's analysis of the density", "program": "our DFT code", "known_error": "In our tests on over 100 crystals, our DFT code's and VASP's mean charges of an element differed by 0.01 e in the median, and by about 0.3 e at most, in perchlorates, where our DFT code's match a calculation with all the electrons."}, "notes": ["A Bader charge is not an oxidation state: in a salt it's usually smaller, and in an alloy it also counts how the atoms share the space.", "Our own script averages the atoms' charges, and gives any maximum of the density on a bond between two like atoms of a non-metal or metalloid to those atoms.", "Electrons between the atoms, as in an electride, count as an atom's unless the density has a maximum there.", "The remaining notes are on the crystal's structure and ground state.", "r²SCAN can give a metal moments that are too large, or that the real one lacks, and can choose the wrong order."], "caution": "The crystal's structure or ground state is in some doubt; see the notes after the results.", "structure": {"cell": {"a": 3.541, "b": 9.958, "c": 7.751}, "sites": [["Sc", "4c", 0, 0.0572, 0.25], ["Ti", "8f", 0, 0.3549, 0.0479], ["P", "4c", 0, 0.7667, 0.25]], "relaxed_in": "r²SCAN", "starting_structure": "a calculated one from the Alexandria database"}, "values": {"mean_charges_e": {"Sc": 1.32, "Ti": 0.44, "P": -2.2}, "mean_basin_volumes_Å3": {"Sc": 12.4, "Ti": 16.4, "P": 23.2}}, "ground_state": {"method": "r²SCAN", "program": "our DFT code", "energy_above_hull_meV_per_atom": 51, "magnetic_order": "ferromagnetic", "kind_of_order_is_decided_in_this_method": false}, "notes_on_the_results": {"notes": ["The remaining notes are on the crystal's structure and ground state.", "The magnetic order is undecided, since the lowest states are too close to rank with confidence."]}, "run_times": {"this_property": ["Our DFT code, r²SCAN single point with Bader charges (8 atoms, 800 k-points, spin-polarised): 35 s on 16 vCPUs (Intel Xeon)."]}}